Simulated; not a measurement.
{"formula": "CaSn2F11", "space_group": "Ibam", "property": "relaxed structure and formation energy", "method": {"name": "r²SCAN", "program": "dft", "known_error": "On oxides and halides in our tests, it missed measured formation enthalpies by 0.07 eV per atom and volumes by 1% on average. Its competing phases and elements may have used any of our builds. Put on one zero, their energies agreed within 0.13 meV per atom in nine of ten, but about one magnetic run in fifty ended in another state."}, "notes": ["A learned potential took the relaxation's first steps, and DFT finished it. No distortion of lower symmetry was looked for, except any that an order of spins or orbitals brings, so the crystal may be unstable against one.", "The values with spin–orbit coupling rest on a further run, with no atom moved and the spins started along c. All the others leave it out.", "The hull is built from a list of measured and predicted phases of these elements, in the same method. Most of those were relaxed by a learned potential and then loosely by DFT, which in a few left the potential's cell as it was.", "A label such as F1 counts that element's sites, in the structure's order.", "The formation energy is relative to fcc Ca, grey Sn and F₂ molecules.", "Our list of phases has no other structure of this formula, so none was compared.", "Where the moments lie on non-metals, the gap in r²SCAN can be far narrower than a hybrid functional's.", "r²SCAN can choose the wrong magnetic order, or give one to a crystal that really has none."], "caution": "Some of these results are doubtful; see the notes after them.", "values": {"formation_energy_eV_per_atom": -2.774, "energy_above_hull_meV_per_atom": 64, "cohesive_energy_eV_per_atom": 4.08, "band_gap_eV": 2.51, "density_g_per_cm3": 3.56, "volume_Å3_per_atom": 16.19, "magnetic_order": "ferromagnetic", "kind_of_order_is_decided_in_this_method": false, "net_moment_μB_per_formula_unit": 1.0, "formation_energy_with_spin_orbit_eV_per_atom": -2.77, "band_gap_with_spin_orbit_eV": 2.51, "dimensions_of_bonding": 3, "is_polar": false, "nearest_neighbours_Å": {"Sn–F": 1.94, "F–F": 2.09, "Ca–F": 2.4}, "neighbours": {"Ca": "8 F (4 at 2.40 and 4 at 2.42 Å) [CaF₈ cube]", "Sn": "6 F (4 at 1.94 and 2 at 2.04 Å) [SnF₆ octahedron, angles 86 to 94°]", "F1": "2 F at 2.09 Å (180° apart)", "F2": "2 Sn at 2.04 Å (145° apart)", "F3": "1 Sn at 1.94 Å and 1 Ca at 2.40 Å", "F4": "1 Sn at 1.94 Å and 1 Ca at 2.42 Å"}, "shortest_distances_of_other_pairs_Å": {"Sn–Sn": 3.89}, "lowest_mixture_of_other_formulas": [{"formula": "CaSnF6", "space_group": "R-3", "share_of_atoms": 0.571, "formation_energy_eV_per_atom": -3.32, "structure_is_from": "the Materials Project"}, {"formula": "SnF4", "space_group": "I4/mmm", "share_of_atoms": 0.357, "formation_energy_eV_per_atom": -2.623, "structure_is_from": "the Materials Project"}, {"formula": "F2", "space_group": "C2/c", "share_of_atoms": 0.071, "formation_energy_eV_per_atom": -0.048, "structure_is_from": "the Materials Project"}], "energy_above_that_mixture_meV_per_atom": 64}, "structure": {"cell": {"a": 7.785, "b": 10.819, "c": 10.763}, "sites": [["Ca", "4a", 0, 0, 0.25], ["Sn", "8j", 0.2446, 0.2522, 0], ["F", "4d", 0.5, 0, 0], ["F", "8j", 0.0063, 0.6929, 0], ["F", "16k", 0.1773, 0.1326, 0.1257], ["F", "16k", 0.187, 0.1289, 0.3742]], "relaxed_in": "r²SCAN", "before_relaxation": {"source": "a calculated one from the Alexandria database", "space_group": "Ibam", "cell": {"a": 7.961, "b": 10.075, "c": 10.763}, "sites": [["Ca", "4a", 0, 0, 0.25], ["Sn", "8j", 0.1483, 0.3094, 0], ["F", "4d", 0.5, 0, 0], ["F", "8j", 0.1165, 0.7048, 0], ["F", "16k", 0.104, 0.177, 0.1339], ["F", "16k", 0.2413, 0.0821, 0.3691]]}}, "notes_on_the_results": {"notes": ["The lowest orders that were compared lie within 1 meV per magnetic atom of each other, so in this method the crystal would order only below about 10 K, if at all, unless other pairs of spins couple more strongly.", "The crystal's relaxation moved far from the starting structure.", "The crystal's structure is within 0.1 Å of space group Cmmm.", "Through its 8 F, Ca shares corners with 8 Sn. Through its 6 F, Sn shares corners with 4 Ca and 2 Sn (Sn–F–Sn 145°).", "The magnetic order is undecided, since the lowest states are too close to rank with confidence.", "Whether the band gap is direct is left open, since the calculated cell is nearly 2 copies of a smaller one, whose bands it folds together."]}, "run_times": {"relaxation_and_ground_state": ["The learned potential PET-MAD, first guess at the structure, which DFT may not use (28 atoms): 12 s on 4 vCPUs (AMD EPYC).", "r²SCAN single point, 3 runs (28 atoms, 3×3×3 k-mesh): from 11 s (light settings) to 21 s (spin-polarised) on 4 vCPUs (AMD EPYC), summing to 52 s.", "r²SCAN single point, 13 runs (spin-polarised, light settings): from 9 s (28 atoms, 3×3×3 k-mesh) to 31 s (56 atoms, 16 k-points) on 16 vCPUs, summing to 3.9 min.", "r²SCAN relaxation, 7 runs (spin-polarised): from 14 s (28 atoms, 3×3×3 k-mesh, 3 steps) to 65 s (28 atoms, 96 k-points, 14 steps) on 16 vCPUs (AMD EPYC), summing to 4.4 min.", "r²SCAN single point with band energies, 3 runs (28 atoms, spin-polarised): from 16 s (3×3×3 k-mesh, bands at 15 k-points) to 31 s (96 k-points, bands at 29 k-points) on 16 vCPUs (AMD EPYC), summing to 74 s.", "r²SCAN+SOC single point with band energies (28 atoms, 3×3×3 k-mesh, bands at 15 k-points): 43 s on 16 vCPUs (AMD EPYC).", "Together these used 2.8 vCPU-hours."]}}